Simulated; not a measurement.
{"formula": "Ba2IrAuC", "space_group": "P4/mmm", "property": "Bader charges", "method": {"name": "r²SCAN, with Bader's analysis of the density", "program": "our DFT code", "known_error": "In our tests on over 100 crystals, our DFT code's and VASP's mean charges of an element differed by 0.01 e in the median, and by about 0.3 e at most, in perchlorates, where our DFT code's match a calculation with all the electrons."}, "notes": ["A Bader charge is not an oxidation state: in a salt it's usually smaller, and in an alloy it also counts how the atoms share the space.", "Our own script averages the atoms' charges, and gives any maximum of the density on a bond between two like atoms of a non-metal or metalloid to those atoms.", "Electrons between the atoms, as in an electride, count as an atom's unless the density has a maximum there.", "The values leave out spin–orbit coupling."], "values": {"mean_charges_e": {"Ba": 1.33, "Ir": -0.54, "Au": -0.97, "C": -1.16}, "mean_basin_volumes_Å3": {"Ba": 26.2, "Ir": 29.3, "Au": 35.9, "C": 13.7}}, "structure": {"cell": {"a": 5.837, "c": 3.856}, "sites": [["Ba", "2e", 0, 0.5, 0.5], ["Ir", "1a", 0, 0, 0], ["Au", "1c", 0.5, 0.5, 0], ["C", "1b", 0, 0, 0.5]], "relaxed_in": "r²SCAN", "starting_structure": "a calculated one from the Alexandria database"}, "ground_state": {"method": "r²SCAN", "program": "our DFT code", "energy_above_hull_meV_per_atom": 42, "magnetic_order": "none"}, "run_times": {"this_property": ["Our DFT code, r²SCAN single point with Bader charges (5 atoms, 648 k-points): 19 s on 4 vCPUs (Intel Xeon)."]}}